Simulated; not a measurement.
{"formula": "ScZrCu10", "space_group": "Pmmm", "property": "orbital make-up of the electronic states", "method": {"name": "r²SCAN, with Löwdin's projections of the states", "program": "our DFT code", "known_error": "In our tests on 61 crystals, our DFT code and VASP agreed within 0.05 eV on a centre and 1 point on a share nine times in ten, but another choice of orbitals often changes a share by 10 to 60% of itself, and typically moves a centre by 0.1 eV, or by 0.3 for an early metal's d and 0.7 for a metal's p."}, "notes": ["Our DFT code projects the states on free atoms' orbitals, made orthogonal by Löwdin's method, and our own script averages over energy, so counts and shares are approximate.", "A shell's centre is the mean energy of the middle 80% of its filled states, over all its element's atoms, and its marks are the means around their 10% and 90% points. Its count includes its share of the bonds, so a formally empty shell has one too.", "Energies are from the Fermi level, and states are counted down to −12 eV, or −17 for Sc 3d and Zr 4d. A shell may have gaps between its marks, so its centre is a mean and needn't be a level. Weight in a distant band can pull a mark far out, and the centre too.", "Densities of states are of both spins, and are converged to about 5%, except beside narrow peaks and in dips. Those at the Fermi level are averaged over about 0.1 eV, so beside a steep edge they take in its tail.", "The rest of the states lies in shells that aren't named, such as most elements' outer s, or in no orbital, as between the atoms. Most metals' empty p shells aren't projected on, so their neighbours' counts and shares take in part of that weight.", "The d shell of Sc is wide enough to take in part of the neighbours' states, so its weight in the filled states and at the Fermi level can be too high."], "values": {"filled_shells": {"Sc 3d": {"electrons_per_atom": 1.8, "centre_eV": -2.37, "lower_mark_eV": -5.3, "upper_mark_eV": -0.2}, "Zr 4d": {"electrons_per_atom": 3.2, "centre_eV": -2.41, "lower_mark_eV": -5.4, "upper_mark_eV": -0.2}, "Cu 3d": {"electrons_per_atom": 9.7, "centre_eV": -3.29, "lower_mark_eV": -4.6, "upper_mark_eV": -2.0}}, "states_at_the_fermi_level_per_eV_per_atom": 0.73, "mean_states_per_eV_per_atom_in_ranges_from_the_fermi_level": {"−1.5 to 0 eV": 0.44, "−0.3 to 0 eV": 0.55, "0 to 0.3 eV": 0.75, "0 to 1.5 eV": 0.56}, "shares_at_the_fermi_level_percent": {"Zr 4d": 27, "Cu 3d": 22, "Sc 3d": 15, "the rest": 36}, "states_at_the_fermi_level_per_eV_per_atom_of_its_element": {"Sc 3d": 1.29, "Zr 4d": 2.37, "Cu 3d": 0.19}}, "structure": {"cell": {"a": 4.06, "b": 4.82, "c": 8.366}, "sites": [["Sc", "1a", 0, 0, 0], ["Zr", "1g", 0, 0.5, 0.5], ["Cu", "1d", 0.5, 0, 0.5], ["Cu", "1f", 0.5, 0.5, 0], ["Cu", "2q", 0, 0, 0.3321], ["Cu", "2r", 0, 0.5, 0.1655], ["Cu", "4v", 0.5, 0.2518, 0.2521]], "relaxed_in": "r²SCAN", "starting_structure": "a calculated one from the Alexandria database"}, "ground_state": {"method": "r²SCAN", "program": "our DFT code", "energy_above_hull_meV_per_atom": 55, "magnetic_order": "none"}, "notes_on_the_results": {"notes": ["Within 1.5 eV of the Fermi level the density of states, per eV and atom and averaged over about 0.1 eV, is highest (0.78) at +0.10 eV. It stays above half of that from −0.88 to +0.68 eV. Within 1.5 eV of the Fermi level it is lowest (0.34) at +0.90 eV."]}, "run_times": {"this_property": ["Our DFT code, r²SCAN single point with density of states (12 atoms, 360 k-points, 1,792-point k-mesh for the density of states): 81 s on 16 vCPUs (Intel Xeon)."]}}